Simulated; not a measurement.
{"formula": "TlI", "space_group": "Cmcm", "property": "band gap under pressure", "method": {"name": "r²SCAN+rVV10, from cells of slightly less and more volume with the shape and atoms relaxed, at 0 K", "program": "dft", "known_error": "In our tests of r²SCAN on nine mostly stiff crystals without moments, the gap's dE/d ln V was on average 1.0 eV from the measured one and its dE/dP 7 meV per GPa, though a soft crystal's error per GPa can be many times that."}, "notes": ["The slopes leave out spin–orbit coupling, which can change them.", "The remaining notes are on the crystal's structure and ground state.", "Without spin–orbit coupling, the gap in r²SCAN+rVV10 of a halide of Tl or Pb is typically about 10% too narrow.", "With spin–orbit coupling a gap in r²SCAN+rVV10 is usually too narrow, so it needn't be nearer the real one than the gap without."], "structure": {"cell": {"a": 4.598, "b": 12.843, "c": 5.174}, "sites": [["Tl", "4c", 0, 0.1041, 0.25], ["I", "4c", 0, 0.3625, 0.25]], "relaxed_in": "r²SCAN+rVV10", "starting_structure": "a measured one from the Crystallography Open Database"}, "values": {"gap_slope_with_pressure_meV_per_GPa": -78.5, "gap_slope_with_log_volume_eV": 1.49, "least_direct_gap_slope_with_log_volume_eV": 1.51, "hydrostatic_bulk_modulus_GPa": 19.0}, "measured": ["Measured: bulk modulus 17.1 GPa."], "ground_state": {"method": "r²SCAN+rVV10", "program": "dft", "energy_above_hull_meV_per_atom": 0, "band_gap_eV": 2.4, "band_gap_with_spin_orbit_eV": 1.87, "magnetic_order": "none"}, "notes_on_the_results": {"notes": ["With 2% less and more volume (steps of 0.02 in ln V), and the shape and atoms relaxed, the pressure changes by +0.40 and −0.36 GPa, which is a bulk modulus of 19.0 GPa. Each 1% of volume changes a by 0.31%, b by 0.36% and c by 0.33%.", "The r²SCAN+rVV10 gap changes by −28 meV when squeezed and by +32 meV when stretched, so dE/d ln V is 1.49 eV and dE/dP is −78.5 meV per GPa.", "The least direct gap changes by −31 meV when squeezed and by +30 meV when stretched, so its dE/d ln V is 1.51 eV and its dE/dP is −79.8 meV per GPa."]}, "run_times": {"this_property": ["r²SCAN+rVV10 relaxation in a fixed cell, 6 runs (4 atoms, 240 k-points): from 9 s (1 step) to 24 s (4 steps) on 4 vCPUs, summing to 1.7 min.", "r²SCAN+rVV10 single point with band energies, 3 runs (4 atoms, 75 k-points, bands at 51 k-points): 7 s each on 4 vCPUs (AMD EPYC), summing to 21 s.", "Together these used 8.1 vCPU-minutes."]}}